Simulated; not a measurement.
{"formula": "YAg2AsSe4", "space_group": "P2/m", "property": "effective masses", "method": {"name": "r²SCAN without spin–orbit coupling or phonons, as the bare bands' conductivity masses, averaged over each edge's carriers at 300 K", "program": "The DFT code and BoltzTraP2 26.3.1", "known_error": "Our tests don't cover masses that fail their checks, or that are from a gap under 0.1 eV."}, "notes": ["Carrier masses, by BoltzTraP2 on the DFT code's bands in r²SCAN without spin–orbit coupling, whose gap is 0.07 eV. They are averaged over the carriers in all of a band edge's valleys at 300 K, with one relaxation time. Below, k is in the reciprocal axes of the conventional cell. The figures in these notes are only a guide, and aren't given as values.", "The remaining notes are on the crystal's structure and ground state.", "r²SCAN puts Cu's and Ag's filled d levels too high, so such a compound's gap is typically 0.6 to 1.1 eV too narrow, and can close."], "caution": "Some of these results are doubtful; see the notes after them.", "values": {"electron_mass_mₑ": null, "hole_mass_mₑ": null}, "structure": {"cell": {"a": 6.911, "b": 4.034, "c": 6.998, "beta": 110.17}, "sites": [["Ag", "1a", 0, 0, 0], ["Ag", "1f", 0, 0.5, 0.5], ["Y", "1e", 0.5, 0.5, 0], ["As", "1g", 0.5, 0, 0.5], ["Se", "2m", 0.259, 0, 0.7404], ["Se", "2n", 0.2592, 0.5, 0.2618]], "relaxed_in": "r²SCAN", "starting_structure": "a calculated one from the Alexandria database"}, "ground_state": {"method": "r²SCAN", "program": "dft", "energy_above_hull_meV_per_atom": 80, "magnetic_order": "none"}, "notes_on_the_results": {"notes": ["Electrons, whose edge lies at the zone-boundary point k = (0.5, 0, 0): 0.12 mₑ along b, 0.24 at 2° from c and 0.39 at 2° from the normal to the bc plane, with a harmonic mean of 0.20. Their density-of-states mass, with all bands and valleys, is 0.25 mₑ. At the edge's own wavevector, the next band lies 2.05 eV higher. Among the states within 0.1 eV of the edge, that vertical distance falls to about 1.88 eV.", "Holes, whose edge lies at the zone-boundary point k = (0, 0.5, 0): 0.10 mₑ at 18° from c, 0.57 at 18° from the normal to the bc plane and 0.84 along b, with a harmonic mean of 0.23. Their density-of-states mass, with all bands and valleys, is 0.35 mₑ. At the edge's own wavevector, the next band lies 0.57 eV lower. Among the states within 0.1 eV of the edge, that vertical distance falls to about 0.47 eV.", "With a gap under 0.1 eV the masses are unsure, since a slight error in the levels could close it, or change a light mass greatly."]}, "run_times": {"this_property": ["r²SCAN single point with band energies (8 atoms, 120 k-points, bands at 88 k-points): 19 s on 4 vCPUs (AMD EPYC).", "r²SCAN single point with band energies, 4 runs (8 atoms, 120 k-points): from 10 s (bands at 258 k-points) to 15 s (bands at 320 k-points) on 16 vCPUs (AMD EPYC), summing to 49 s.", "BoltzTraP2, band interpolation and Boltzmann transport (8 atoms, 3 bands, 588 irreducible k-points): 6 s on 4 vCPUs (AMD EPYC).", "Together these used 15 vCPU-minutes."]}}